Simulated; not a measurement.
{"formula": "Sc3Ru3AsP2", "space_group": "P-62m", "property": "relaxed structure and formation energy", "method": {"name": "r²SCAN", "program": "dft", "known_error": "On compounds other than oxides and halides in our tests, it missed measured formation enthalpies by 0.06 eV per atom and volumes by 1.6% on average. Its competing phases and elements may have used any of our builds. Put on one zero, their energies agreed within 0.13 meV per atom in nine of ten, but about one magnetic run in fifty ended in another state."}, "notes": ["A learned potential took the relaxation's first steps, and DFT finished it. No distortion of lower symmetry was looked for, except any that an order of spins or orbitals brings, so the crystal may be unstable against one.", "The hull is built from a list of measured and predicted phases of these elements, in the same method. Most of those were relaxed by a learned potential and then loosely by DFT, which in a few left the potential's cell as it was.", "In our tests the cohesive energies of 22 transition metals missed by 0.4 eV per atom on average, and a compound carries its elements' errors in proportion.", "The states at the Fermi level are averaged over about 0.1 eV.", "Our list of phases has no other structure of this formula, so none was compared."], "values": {"formation_energy_eV_per_atom": -1.179, "energy_above_hull_meV_per_atom": 53, "cohesive_energy_eV_per_atom": 5.69, "band_gap_eV": 0.0, "states_at_fermi_level_per_eV_per_atom": 0.33, "unenhanced_sommerfeld_coefficient_mJ_per_K2_per_mol_of_atoms": 0.77, "density_g_per_cm3": 6.91, "volume_Å3_per_atom": 15.36, "magnetic_order": "none", "dimensions_of_bonding": 3, "is_polar": false, "nearest_neighbours_Å": {"Ru–As": 2.48, "Ru–P": 2.5, "Sc–P": 2.71}, "neighbours": {"Sc": "4 P at 2.71 Å, 1 As at 2.73 Å, 6 Ru (2 at 2.87 and 4 at 3.02 Å) and 4 Sc at 3.41 Å", "Ru": "2 As at 2.48 Å, 2 P at 2.50 Å, 2 Ru at 2.84 Å and 6 Sc (2 at 2.87 and 4 at 3.02 Å) [RuAs₂P₂ tetrahedron, angles 97 to 116°]", "As": "6 Ru at 2.48 Å and 3 Sc at 2.73 Å [AsRu₆Sc₃ tricapped trigonal prism]", "P": "3 Ru at 2.50 Å and 6 Sc at 2.71 Å [PRu₃Sc₆ tricapped trigonal prism]"}, "lowest_mixture_of_other_formulas": [{"formula": "ScRuP", "space_group": "P-62m", "share_of_atoms": 0.5, "formation_energy_eV_per_atom": -1.291, "structure_is_from": "the Materials Project"}, {"formula": "Sc3Ru3As2P", "space_group": "P-62m", "share_of_atoms": 0.5, "formation_energy_eV_per_atom": -1.172, "structure_is_from": "OQMD"}], "energy_above_that_mixture_meV_per_atom": 53}, "structure": {"cell": {"a": 6.546, "c": 3.726}, "sites": [["Sc", "3f", 0.4165, 0, 0], ["Ru", "3g", 0.7497, 0, 0.5], ["As", "1a", 0, 0, 0], ["P", "2d", "1/3", "2/3", 0.5]], "relaxed_in": "r²SCAN", "before_relaxation": {"source": "a calculated one from the Open Quantum Materials Database", "space_group": "P-62m", "cell": {"a": 6.568, "c": 3.749}, "sites": [["Sc", "3f", 0.4177, 0, 0], ["Ru", "3g", 0.7492, 0, 0.5], ["As", "1a", 0, 0, 0], ["P", "2d", "1/3", "2/3", 0.5]]}}, "notes_on_the_results": {"notes": ["Through its 1 As and 4 P, Sc shares edges with 6 Sc and 6 Ru, and corners with 10 Sc (Sc–As/P–Sc 120 to 137°) and 6 Ru. Through its 2 As and 2 P, Ru shares edges with 6 Sc and 2 Ru, and corners with 6 Sc and 10 Ru (Ru–As/P–Ru 97 to 141°).", "The formation energy is relative to hcp Sc (ferromagnetic in r²SCAN, unlike the real metal; the moments lower that metal by about 40 meV per Sc atom), hcp Ru, black As (not its usual form) and black P (measured enthalpies usually start from red P or else from white P, which lies higher).", "No lower state came from starting with parallel spins."]}, "run_times": {"relaxation_and_ground_state": ["The learned potential PET-MAD, first guess at the structure, which DFT may not use (9 atoms): 20 s on 4 vCPUs (Intel Xeon).", "r²SCAN single point, 5 runs (9 atoms): from 8 s (96 k-points, spin-polarised) to 16 s (270 k-points, spin-polarised, light settings) on 4 vCPUs (AMD EPYC), summing to 62 s.", "r²SCAN relaxation (9 atoms, 360 k-points, 5 steps): 15 s on 4 vCPUs (AMD EPYC).", "r²SCAN single point with band energies (9 atoms, 396 k-points, bands at 148 k-points): 20 s on 4 vCPUs (AMD EPYC).", "Together these used 7.8 vCPU-minutes."]}}